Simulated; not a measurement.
{"formula": "Sr3Si2", "space_group": "P4/mbm", "property": "Bader charges", "method": {"name": "r²SCAN, with Bader's analysis of the density", "program": "our DFT code", "known_error": "In our tests on over 100 crystals, our DFT code's and VASP's mean charges of an element differed by 0.01 e in the median, and by about 0.3 e at most, in perchlorates, where our DFT code's match a calculation with all the electrons."}, "notes": ["Sites are numbered by element in the order of the structure's list, and are given only where an element's atoms differ by 0.05 e or more.", "A Bader charge is not an oxidation state: in a salt it's usually smaller, and in an alloy it also counts how the atoms share the space.", "Our own script averages the atoms' charges, and gives any maximum of the density on a bond between two like atoms of a non-metal or metalloid to those atoms.", "Electrons between the atoms, as in an electride, count as an atom's unless the density has a maximum there."], "caution": "The crystal's structure or ground state is in some doubt; see the notes after the results.", "values": {"mean_charges_e": {"Sr": 1.21, "Si": -1.67}, "charges_of_unlike_sites_e": {"Sr1": 1.08, "Sr2": 1.27}, "mean_basin_volumes_Å3": {"Sr": 23.8, "Si": 41.0}, "electrons_outside_the_atoms_per_formula_unit": 0.28}, "structure": {"cell": {"a": 8.098, "c": 4.849}, "sites": [["Sr", "2a", 0, 0, 0], ["Sr", "4h", 0.1702, 0.6702, 0.5], ["Si", "4g", 0.3953, 0.8953, 0]], "relaxed_in": "r²SCAN", "starting_structure": "a calculated one from the Open Quantum Materials Database"}, "ground_state": {"method": "r²SCAN", "program": "our DFT code", "energy_above_hull_meV_per_atom": 83, "magnetic_order": "ferrimagnetic", "kind_of_order_is_decided_in_this_method": false}, "notes_on_the_results": {"notes": ["The density has maxima away from the nuclei, whose 0.28 electrons per formula unit belong to no atom.", "The basins leave out 4% of the cell, where the density is under 0.001 electrons per bohr³ or belongs to no atom.", "The remaining notes are on the crystal's structure and ground state.", "The magnetic order is undecided, since a rougher run with opposed spins, which are slight within the atomic spheres, ended near or below parallel spins and wasn't followed up. DFT often gives a metal weak moments that the real one lacks, so this one's may not be real."]}, "run_times": {"this_property": ["Our DFT code, r²SCAN single point with Bader charges, 2 runs (10 atoms, 252 k-points, spin-polarised): 88 to 92 s each on 4 vCPUs (AMD EPYC)."]}}